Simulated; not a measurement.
{"formula": "Na2AgPtO4", "space_group": "P2/m", "property": "magnetic ordering temperature, exchange couplings and magnons", "method": {"name": "r²SCAN fit to collinear orders' energies, with a classical Monte Carlo", "program": "The DFT code and UppASD 6.0.2", "known_error": "Our tests had too few crystals with such spins to give its error."}, "notes": ["These values belong to the calculated collinear order, which may well not be the real one, and another order would have others.", "The couplings are from the energies of collinear orders, with the relaxed crystal held. 26 runs were made, in cells of up to 32 atoms. The k-meshes have 45 to 125 points. The order's distortion, which is averaged out of the structure, is left out of these runs too. It lowers the calculated order, so the model can understate that order's stability and its ordering temperature.", "The model leaves out anisotropy, which can hold a collinear order against a small gain.", "The Curie–Weiss temperature is much rougher than an ordering temperature, and can have the wrong sign where couplings compete.", "A coupling's neighbours are the number of such pairs that an atom of its first site has, on average.", "With the same couplings, quantum spins S would have mean-field and Curie–Weiss temperatures (S + 1)/S times as large as these classical ones.", "The values leave out spin–orbit coupling.", "The remaining notes are on the crystal's structure and ground state.", "A non-collinear magnetic order, of which none was calculated, may be lower.", "r²SCAN can choose the wrong magnetic order, or give one to a crystal that really has none."], "caution": "Some of these results are doubtful; see the notes after them.", "values": {"neel_temperature_K": null, "mean_field_temperature_K": null, "curie_weiss_temperature_K": 9.4, "model_keeps_the_order": false, "magnon_bandwidth_meV": null, "mean_spins_with_what_they_induce_μB": {"Ag": 1.0}, "chief_couplings": [{"pair": "Ag–Ag", "distance_Å": 3.12, "neighbours": 2, "spins": "half opposed", "J_meV": 11.1}, {"pair": "Ag–Ag", "distance_Å": 6.13, "neighbours": 2, "spins": "opposed", "J_meV": -1.0}, {"pair": "Ag–Ag", "distance_Å": 6.17, "neighbours": 2, "spins": "half opposed", "J_meV": -0.38}, {"pair": "Ag–Ag", "distance_Å": 6.24, "neighbours": 2, "spins": "opposed", "J_meV": -6.3}, {"pair": "Ag–Ag", "distance_Å": 6.92, "neighbours": 4, "spins": "half opposed", "J_meV": -1.1}]}, "structure": {"cell": {"a": 5.727, "b": 3.12, "c": 6.128, "beta": 117.35}, "sites": [["Na", "1a", 0, 0, 0], ["Na", "1h", 0.5, 0.5, 0.5], ["Ag", "1c", 0, 0, 0.5], ["Pt", "1e", 0.5, 0.5, 0], ["O", "2m", 0.459, 0, 0.1962], ["O", "2n", 0.1091, 0.5, 0.7748]], "relaxed_in": "r²SCAN", "starting_structure": "a calculated one from the Alexandria database"}, "ground_state": {"method": "r²SCAN", "program": "dft", "energy_above_hull_meV_per_atom": 30, "magnetic_order": "antiferromagnetic"}, "notes_on_the_results": {"notes": ["They are fitted to E = −Σ J e·e over pairs of unit vectors, so a positive J favours parallel spins. There are 8 couplings, out to 6.9 Å, which take in those of longer bonds. Of the couplings, 3 are too small to tell from none, and taken as none. The fit misses the energies by 0.35 meV per spin, where those energies span 29 meV per spin. So large a misfit could hide weak couplings that matter, so the results are rough. Divalent silver is like divalent copper, for which KCuF₃ came out over four times too warm, and it has hardly been tested here. One of the orders lies 1.3 meV per spin below the calculated order.", "All of one atom's couplings add up to: Ag +14.7 meV. In such a sum each counts as positive where it favours this order. In the model, parallel spins lie 6.1 meV per spin above this order, with the structure held.", "Cooled in UppASD, the model ends in a spiral or canted state, 3.8 meV per spin below this order. That gain is 34.2% of the cooled state's energy. In that state the Ag–Ag pairs at 3.12 Å that are opposed in this order have a mean cosine of +0.50, and the Ag–Ag pairs at 6.24 Å that are opposed in this order have a mean cosine of −0.50.", "In a classical Monte Carlo (UppASD) the cooled state orders at 36 K, against 86 K in mean field. Since that state isn't the collinear order that was calculated, neither of its temperatures is given as a value.", "The remaining notes are on the crystal's structure and ground state.", "In its magnetic order, a distortion shifts atoms by up to 0.05 Å, which is averaged out in the structure that is given.", "Without a U, the gap in r²SCAN of a compound with moments on an open d shell can be several times too narrow."]}, "run_times": {"this_property": ["r²SCAN single point, 26 runs (spin-polarised): from 5 s (16 atoms, 5×5×5 k-mesh) to 42 s (32 atoms, 60 k-points) on 16 vCPUs, summing to 7.8 min.", "UppASD, classical Heisenberg Monte Carlo temperature scan with the model's ground state (4 spins and 24 couplings per cell, supercells of some thousands of spins): 54 s on 16 vCPUs (AMD EPYC).", "Together these used 2.3 vCPU-hours."]}}